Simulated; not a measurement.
{"material": "amorphous SiO₂/largely crystalline HfO₂ with an oxide layer of Ra", "family": "dipole layers between amorphous silica and largely crystalline hafnia", "design": {"dopant": "Ra", "codopant": null, "share": 50}, "added_cations_1e14_per_cm2": {"Ra": 7.26}, "method": "Learned potentials made this structure. NEP89 quenched the two films, and PET-MAD relaxed them, and then, with every mass set to 25 u, melted the middle of the stack at 5000 K, held it at 3200 K for 4.5 ps, cooled it to 1400 K in 9 ps and then to 100 K, and relaxed it. r²SCAN at 500 eV (PAW, Γ point, dipole correction) then relaxed it for up to 12 steps, towards 0.12 eV/Å. Atoms tagged 0 stayed where the potentials put them, and those tagged 2 moved as one body. The undoped stacks' and crystalline oxides' values were calculated beforehand in the DFT code, with the same PAW files. A threshold shift is the vacuum step of a blank, which is the same stack with a layer of HfO₂, less this stack's.", "check_against_measurements": "This method missed its check: for six elements, differences between mean shifts were 0.32 V off, where 0.25 was allowed and predicting no change gives 0.44. That supports a large change's direction, and not its size. The other quantities are unchecked. No measured shift was compared for Ra.", "limits": "There is no silicon channel, gate metal or fixed charge, and the layer was put at the interface by hand. The potentials have no explicit long-range electrostatics. PET-MAD's energies favour large dipoles more than r²SCAN's do, so it probably exaggerates differences between layers. The slab's free faces can set its gap. The melt's height is fixed by an assumed volume for each oxide, which the added thickness mostly repeats.", "note": "This is one small glass. Its step scatters from glass to glass by 0.6 to 1.2 V, depending on the layer, so only the mean of many is a prediction. A state's shares are as the DFT code divides it among the atoms, and another division would give other shares.", "zero_of_the_shifts": "The blank only adds HfO₂ to HfO₂, which should shift nothing, yet its vacuum step lies 0.26 ± 0.05 V from that of the stack with no layer, for an unknown cause. So the zero of these shifts is unsure by about that much, and those from the blank were mostly more negative than the measured ones.", "threshold_shift_of_all_cells_V": {"mean": -1.057, "standard_error": 0.083, "cells": 127, "mean_from_the_stack_with_no_layer": -0.793}, "r2SCAN": {"vacuum_step_hafnia_less_silica_eV": -0.982, "slab_gap_eV": 3.26, "highest_filled_state_shares": {"O": 0.87, "Si": 0.0, "Hf": 0.01, "Ra": 0.12}, "lowest_empty_state_shares": {"O": 0.47, "Si": 0.0, "Hf": 0.53, "Ra": 0.01}, "threshold_shift_V": -0.189, "largest_force_left_eV_per_angstrom": 0.11, "dopants": {"Ra": {"effective_coordination_number": 5.38, "oxygen_bond_angstrom": 2.773, "share_of_its_oxygens_on_Si": 0.21, "share_of_its_oxygens_on_Hf": 0.76}}, "Si_O_Si_bridges": 46, "oxygens_on_one_Si": 4, "O_O_bonds": 0}, "structure_from_the_learned_potentials": {"cell_angstrom": [10.5, 10.5, 30.0], "elements": "O O O O O Si Si O O O O O O O Si O O Si O O O Si Si Si Si O O Si O O O Si O Si O O O O O O O Si O O O Si O Si O O Si Si O O Si O Si O O Si Si O O O Si O Si O O Si O Si Hf Hf Hf Hf Hf O O O O Hf O O Hf O Hf Hf Hf O O O O Hf O Hf O O O O O O O O O O O O O O O Hf Hf O Hf O Hf O O O Hf O Hf O O O O Hf O Hf O Hf Hf Hf O O O O O O O O O Hf Ra O Ra O O O Ra Ra Ra Ra O Ra O O Ra O", "tags": "1110111100111110000111101000101100000110110110000100000100101100011000012121212121222121221112221112222122112112122122121111221111112122122122111111111111111111", "positions_angstrom": [[3.243, 8.597, 12.83], [4.722, 7.155, 11.338], [2.16, 4.721, 10.011], [6.349, 4.383, 5.718], [6.991, 8.939, 9.324], [3.161, 7.41, 11.802], [1.888, 4.687, 11.597], [2.369, 6.052, 12.34], [3.03, 7.819, 6.071], [0.044, 4.913, 8.449], [10.455, 0.421, 9.684], [0.34, 4.204, 11.879], [9.245, 10.032, 13.939], [6.056, 5.044, 11.567], [1.157, 0.452, 10.738], [4.617, 9.996, 6.239], [5.6, 1.878, 5.725], [1.66, 4.864, 8.505], [2.139, 3.711, 7.473], [2.35, 7.649, 10.406], [7.361, 7.48, 11.452], [6.68, 3.516, 11.534], [2.464, 8.842, 9.346], [7.954, 4.515, 5.983], [6.112, 6.502, 10.882], [3.749, 8.804, 8.42], [10.024, 2.492, 7.404], [2.183, 3.877, 5.852], [6.526, 2.928, 9.996], [4.959, 3.397, 7.798], [0.462, 10.199, 12.024], [9.602, 3.208, 11.438], [3.728, 3.622, 5.422], [8.817, 10.15, 6.119], [9.662, 0.844, 5.387], [1.021, 2.878, 5.257], [1.15, 9.013, 8.417], [6.054, 2.567, 12.641], [6.352, 6.457, 9.279], [2.187, 6.271, 7.91], [1.618, 1.962, 10.963], [3.213, 2.152, 11.385], [5.723, 0.973, 8.197], [9.475, 8.477, 9.918], [2.488, 10.188, 10.261], [6.803, 7.678, 8.27], [1.872, 5.429, 5.443], [10.202, 9.527, 8.901], [5.679, 7.827, 7.101], [3.572, 1.111, 12.517], [5.149, 3.364, 6.17], [10.038, 2.383, 5.776], [9.385, 9.998, 7.62], [8.171, 4.303, 7.598], [5.798, 0.552, 6.615], [4.092, 2.158, 10.025], [9.48, 3.697, 8.346], [8.848, 3.365, 5.236], [9.412, 3.075, 9.844], [4.233, 8.568, 6.906], [8.011, 8.724, 10.58], [8.239, 3.944, 11.922], [7.244, 10.468, 6.236], [8.555, 5.945, 5.466], [9.135, 7.288, 6.186], [3.042, 3.636, 12.088], [5.343, 2.362, 9.0], [8.223, 7.359, 7.544], [0.26, 7.228, 6.363], [1.817, 6.752, 6.399], [8.934, 8.699, 5.384], [9.433, 0.149, 12.493], [0.979, 1.337, 24.327], [6.833, 4.935, 20.872], [3.573, 3.087, 23.242], [9.236, 9.29, 15.967], [8.822, 6.587, 23.219], [0.501, 8.435, 15.937], [2.457, 4.836, 22.947], [9.084, 3.018, 21.171], [7.702, 4.838, 22.934], [10.321, 0.905, 17.957], [4.944, 3.091, 24.716], [7.386, 10.081, 24.752], [6.238, 1.335, 24.338], [1.752, 10.355, 17.53], [3.574, 6.589, 23.24], [1.193, 4.469, 16.693], [8.82, 10.087, 23.218], [2.13, 3.084, 24.763], [7.827, 7.995, 15.628], [6.634, 8.249, 19.291], [3.352, 6.984, 21.156], [6.239, 4.837, 24.336], [10.188, 3.086, 24.694], [0.983, 4.834, 24.329], [4.268, 1.71, 18.65], [10.041, 7.18, 19.286], [0.725, 1.088, 19.905], [4.983, 1.343, 22.757], [4.984, 8.337, 22.755], [7.387, 6.587, 24.75], [2.129, 6.587, 24.756], [3.757, 10.048, 21.072], [7.703, 8.336, 22.931], [10.23, 1.34, 22.737], [6.575, 4.781, 15.635], [8.359, 6.417, 21.012], [10.231, 8.341, 22.739], [0.693, 4.138, 19.862], [3.91, 1.282, 15.544], [6.24, 8.334, 24.334], [2.232, 8.21, 17.146], [7.387, 3.088, 24.752], [0.982, 8.338, 24.327], [9.264, 9.455, 18.158], [3.572, 10.09, 23.239], [4.943, 10.09, 24.711], [8.669, 1.709, 18.826], [2.128, 10.088, 24.76], [4.64, 1.37, 20.564], [9.282, 0.778, 16.276], [7.853, 1.411, 20.568], [8.788, 10.053, 21.024], [10.189, 6.588, 24.693], [4.943, 6.588, 24.715], [6.249, 0.293, 20.219], [4.812, 8.175, 20.412], [0.854, 4.664, 14.878], [8.49, 8.429, 19.788], [2.999, 2.801, 21.096], [9.596, 5.254, 19.301], [8.82, 3.088, 23.219], [0.823, 2.566, 21.068], [2.455, 1.339, 22.944], [10.231, 4.835, 22.741], [5.537, 6.176, 20.235], [2.458, 8.341, 22.946], [4.981, 4.842, 22.756], [9.811, 4.889, 17.377], [10.187, 10.093, 24.693], [7.702, 1.336, 22.941], [1.97, 6.228, 17.43], [2.958, 1.659, 17.183], [1.348, 8.859, 20.506], [3.621, 8.219, 18.795], [6.917, 2.75, 17.185], [8.188, 10.025, 11.562], [6.237, 2.891, 20.691], [9.516, 1.766, 12.229], [5.804, 7.096, 16.884], [1.997, 10.18, 14.344], [4.354, 3.921, 14.448], [8.89, 5.628, 14.553], [3.562, 8.365, 15.842], [5.591, 10.341, 13.189], [0.976, 2.393, 17.202], [7.667, 4.676, 19.094], [3.268, 4.975, 19.5], [3.171, 3.692, 16.887]]}, "structure_after_r2SCAN": {"cell_angstrom": [10.5, 10.5, 30.0], "elements": "O O O O O Si Si O O O O O O O Si O O Si O O O Si Si Si Si O O Si O O O Si O Si O O O O O O O Si O O O Si O Si O O Si Si O O Si O Si O O Si Si O O O Si O Si O O Si O Si Hf Hf Hf Hf Hf O O O O Hf O O Hf O Hf Hf Hf O O O O Hf O Hf O O O O O O O O O O O O O O O Hf Hf O Hf O Hf O O O Hf O Hf O O O O Hf O Hf O Hf Hf Hf O O O O O O O O O Hf Ra O Ra O O O Ra Ra Ra Ra O Ra O O Ra O", "tags": "1110111100111110000111101000101100000110110110000100000100101100011000012121212121222121221112221112222122112112122122121111221111112122122122111111111111111111", "positions_angstrom": [[2.944, 8.503, 12.926], [4.698, 7.272, 11.401], [2.186, 4.631, 9.984], [6.349, 4.383, 5.718], [7.009, 8.967, 9.282], [3.096, 7.414, 11.828], [1.97, 4.587, 11.584], [2.474, 5.95, 12.278], [3.03, 7.819, 6.071], [0.044, 4.913, 8.449], [10.489, 0.426, 9.672], [0.407, 4.159, 11.87], [9.15, 10.329, 14.025], [6.01, 5.128, 11.54], [1.14, 0.391, 10.788], [4.617, 9.996, 6.239], [5.6, 1.878, 5.725], [1.66, 4.864, 8.505], [2.139, 3.711, 7.473], [2.344, 7.584, 10.374], [7.347, 7.531, 11.431], [6.709, 3.636, 11.542], [2.458, 8.808, 9.356], [7.954, 4.515, 5.983], [6.062, 6.602, 10.898], [3.749, 8.804, 8.42], [10.024, 2.492, 7.404], [2.183, 3.877, 5.852], [6.484, 2.945, 10.041], [4.959, 3.397, 7.798], [0.373, 10.181, 12.057], [9.604, 3.27, 11.42], [3.728, 3.622, 5.422], [8.817, 10.15, 6.119], [9.662, 0.844, 5.387], [1.021, 2.878, 5.257], [1.15, 9.013, 8.417], [6.161, 2.805, 12.768], [6.293, 6.505, 9.286], [2.187, 6.271, 7.91], [1.697, 1.833, 11.167], [3.334, 2.065, 11.402], [5.723, 0.973, 8.197], [9.455, 8.507, 9.928], [2.462, 10.12, 10.304], [6.803, 7.678, 8.27], [1.872, 5.429, 5.443], [10.202, 9.527, 8.901], [5.679, 7.827, 7.101], [3.926, 1.015, 12.404], [5.149, 3.364, 6.17], [10.038, 2.383, 5.776], [9.385, 9.998, 7.62], [8.171, 4.303, 7.598], [5.798, 0.552, 6.615], [4.03, 2.159, 9.941], [9.48, 3.697, 8.346], [8.848, 3.365, 5.236], [9.43, 3.068, 9.825], [4.233, 8.568, 6.906], [7.985, 8.787, 10.586], [8.275, 4.096, 11.823], [7.244, 10.468, 6.236], [8.555, 5.945, 5.466], [9.135, 7.288, 6.186], [3.121, 3.545, 12.106], [5.336, 2.364, 9.015], [8.223, 7.359, 7.544], [0.26, 7.228, 6.363], [1.817, 6.752, 6.399], [8.934, 8.699, 5.384], [9.382, 0.234, 12.514], [1.259, 2.174, 24.332], [7.14, 5.77, 20.84], [3.853, 3.924, 23.247], [9.539, 9.836, 16.136], [9.102, 7.424, 23.224], [0.822, 9.059, 16.0], [2.737, 5.673, 22.951], [9.368, 3.848, 21.171], [7.982, 5.675, 22.939], [10.619, 1.646, 17.909], [5.224, 3.928, 24.72], [7.666, 10.918, 24.757], [6.518, 2.172, 24.343], [2.048, 11.084, 17.534], [3.854, 7.426, 23.244], [1.596, 5.199, 16.662], [9.1, 10.924, 23.223], [2.411, 3.922, 24.768], [8.136, 8.516, 15.968], [6.94, 9.089, 19.392], [3.665, 7.785, 21.187], [6.519, 5.674, 24.34], [10.468, 3.924, 24.699], [1.263, 5.671, 24.334], [4.516, 2.489, 18.646], [10.339, 7.891, 19.339], [1.009, 1.893, 19.9], [5.264, 2.18, 22.762], [5.264, 9.174, 22.76], [7.667, 7.424, 24.755], [2.409, 7.424, 24.76], [4.076, 10.881, 21.08], [7.983, 9.173, 22.936], [10.511, 2.177, 22.742], [6.796, 5.416, 15.641], [8.571, 7.302, 21.08], [10.511, 9.178, 22.744], [0.999, 4.887, 19.825], [4.228, 1.955, 15.527], [6.52, 9.171, 24.339], [2.619, 8.96, 17.128], [7.667, 3.925, 24.757], [1.263, 9.175, 24.331], [9.635, 10.189, 18.266], [3.852, 10.927, 23.243], [5.223, 10.927, 24.715], [8.968, 2.511, 18.766], [2.408, 10.925, 24.764], [4.948, 2.206, 20.547], [9.655, 1.355, 16.22], [8.181, 2.23, 20.521], [9.06, 10.884, 21.045], [10.47, 7.425, 24.698], [5.223, 7.426, 24.72], [6.56, 1.172, 20.152], [5.082, 8.978, 20.417], [1.281, 5.282, 14.85], [8.783, 9.186, 19.884], [3.303, 3.614, 21.11], [9.922, 5.986, 19.192], [9.1, 3.925, 23.224], [1.131, 3.354, 21.055], [2.735, 2.176, 22.949], [10.511, 5.672, 22.746], [5.824, 6.953, 20.149], [2.738, 9.178, 22.95], [5.261, 5.679, 22.761], [10.185, 5.665, 17.301], [10.467, 10.93, 24.697], [7.982, 2.173, 22.945], [2.398, 6.974, 17.378], [3.244, 2.372, 17.135], [1.636, 9.714, 20.472], [3.921, 9.002, 18.81], [6.98, 3.484, 17.256], [8.162, 10.065, 11.588], [6.535, 3.732, 20.665], [9.478, 1.835, 12.188], [6.078, 7.57, 17.088], [2.151, 10.598, 14.172], [4.528, 4.638, 14.276], [9.152, 6.224, 14.679], [3.96, 9.172, 15.836], [5.885, 10.936, 13.922], [1.276, 3.141, 17.186], [7.972, 5.52, 19.057], [3.554, 5.757, 19.518], [3.521, 4.39, 16.848]]}, "run_times": ["melt and quench of 2 cells with the learned potential PET-MAD, 64 runs (160 atoms): 1,939 to 7,159 s each on 4 vCPUs (AMD EPYC, Intel Xeon).", "r²SCAN relaxation, 127 runs (160 atoms): 325 to 2,593 s each on 16 vCPUs (AMD EPYC, Intel Xeon).", "HSE06 single point, 4 runs (160 atoms): 514 to 801 s each on 16 vCPUs (AMD EPYC, Intel Xeon)."]}